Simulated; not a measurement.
{"formula": "BaMg5As4", "space_group": "P-3m1", "property": "relaxed structure and formation energy", "method": {"name": "r²SCAN", "program": "dft", "known_error": "On compounds other than oxides and halides in our tests, it missed measured formation enthalpies by 0.06 eV per atom and volumes by 1.6% on average. Its competing phases and elements may have used any of our builds. Put on one zero, their energies agreed within 0.13 meV per atom in nine of ten, but about one magnetic run in fifty ended in another state."}, "notes": ["A learned potential took the relaxation's first steps, and DFT finished it. No distortion of lower symmetry was looked for, except any that an order of spins or orbitals brings, so the crystal may be unstable against one.", "The hull is built from a list of measured and predicted phases of these elements, in the same method. Most of those were relaxed by a learned potential and then loosely by DFT, which in a few left the potential's cell as it was.", "A label such as Mg1 counts that element's sites, in the structure's order.", "The formation energy is relative to bcc Ba, hcp Mg and black As (not its usual form).", "Our list of phases has no other structure of this formula, so none was compared.", "The gap in r²SCAN is typically 20 to 30% too narrow, by our tests."], "values": {"formation_energy_eV_per_atom": -0.947, "energy_above_hull_meV_per_atom": 27, "cohesive_energy_eV_per_atom": 3.15, "band_gap_eV": 1.16, "gap_is_direct": false, "least_direct_gap_eV": 1.63, "density_g_per_cm3": 3.86, "volume_Å3_per_atom": 24.01, "magnetic_order": "none", "dimensions_of_bonding": 3, "is_polar": false, "nearest_neighbours_Å": {"Mg–As": 2.65, "Ba–As": 3.33}, "neighbours": {"Ba": "6 As at 3.33 Å [BaAs₆ octahedron, angles 82 to 98°]", "Mg1": "6 As at 2.96 Å [MgAs₆ octahedron, angles 85 to 95°]", "Mg2": "4 As (3 at 2.65 and 1 at 2.73 Å) [MgAs₄ tetrahedron]", "Mg3": "4 As (3 at 2.65 and 1 at 2.72 Å) [MgAs₄ tetrahedron]", "As1": "7 Mg (3 at 2.65, 1 at 2.73 and 3 at 2.96 Å)", "As2": "4 Mg (3 at 2.65 and 1 at 2.72 Å) and 3 Ba at 3.33 Å"}, "shortest_distances_of_other_pairs_Å": {"Mg–Mg": 3.17, "Ba–Mg": 3.9}, "lowest_mixture_of_other_formulas": [{"formula": "Mg3As2", "space_group": "Ia-3", "share_of_atoms": 0.5, "formation_energy_eV_per_atom": -0.794, "structure_is_from": "the Materials Project"}, {"formula": "BaMg2As2", "space_group": "P-3m1", "share_of_atoms": 0.5, "formation_energy_eV_per_atom": -1.154, "structure_is_from": "the Materials Project"}], "energy_above_that_mixture_meV_per_atom": 27}, "structure": {"cell": {"a": 4.373, "c": 14.499}, "sites": [["Ba", "1a", 0, 0, 0], ["Mg", "1b", 0, 0, 0.5], ["Mg", "2d", "1/3", "2/3", 0.2051], ["Mg", "2d", "1/3", "2/3", 0.6627], ["As", "2d", "1/3", "2/3", 0.3931], ["As", "2d", "1/3", "2/3", 0.8507]], "relaxed_in": "r²SCAN", "before_relaxation": {"source": "a calculated one, made by putting other elements into a structure from the Materials Project or the Crystallography Open Database and relaxing it with the learned potential PET-OMat", "space_group": "P-3m1", "cell": {"a": 4.415, "c": 14.521}, "sites": [["Ba", "1a", 0, 0, 0], ["Mg", "1b", 0, 0, 0.5], ["Mg", "2d", "1/3", "2/3", 0.2059], ["Mg", "2d", "1/3", "2/3", 0.6617], ["As", "2d", "1/3", "2/3", 0.3955], ["As", "2d", "1/3", "2/3", 0.8502]]}}, "notes_on_the_results": {"notes": ["Through its 6 As, Ba shares edges with 6 Ba and 6 Mg, and corners with 12 Mg. Through its 6 As, Mg1 shares edges with 12 Mg, and corners with 12 Mg (Mg–As–Mg 122 to 166°). Through its 4 As, Mg2 shares edges with 3 Ba and 3 Mg, and corners with 3 Ba and 9 Mg (Mg–As–Mg 111 to 122°). Through its 4 As, Mg3 shares edges with 6 Mg, and corners with 3 Ba and 9 Mg (Mg–As–Mg 111 to 166°).", "No moments survive from a start with parallel spins.", "The band gap is indirect, from Γ to L. The least direct gap lies at Γ."]}, "run_times": {"relaxation_and_ground_state": ["The learned potential PET-MAD, first guess at the structure, which DFT may not use (10 atoms): 14 s on 4 vCPUs (AMD EPYC).", "r²SCAN single point, 2 runs (10 atoms): 12 s (225 k-points) and 13 s (54 k-points, spin-polarised) on 4 vCPUs (AMD EPYC).", "r²SCAN relaxation (10 atoms, 54 k-points, 4 steps): 13 s on 4 vCPUs (AMD EPYC).", "r²SCAN single point with band energies, 3 runs (10 atoms, 54 k-points): from 6 s (bands at 12 k-points) to 14 s (bands at 51 k-points) on 4 vCPUs (AMD EPYC), summing to 30 s.", "Together these used 5.5 vCPU-minutes."]}}